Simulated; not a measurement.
{"formula": "Ba2AmSbO6", "space_group": "R-3", "property": "band gap", "method": {"name": "HSE06, without phonons or spin–orbit coupling", "program": "our DFT code", "known_error": "We have no test on such magnets, and in our tests on four magnetic dioxides of actinides HSE06 missed the measured gap by 0.3 eV on average."}, "notes": ["The least direct gap is taken within one spin.", "With americium this gap may depend on the code: in our one test, of its diiodide, VASP's was 0.4 eV narrower than our DFT code's.", "HSE06 with spin–orbit coupling isn't set up here for magnets.", "Spin–orbit coupling, which is left out, splits a partly filled f shell, and may change this gap markedly.", "Coordinates of k are in the reciprocal axes of the conventional cell.", "The remaining notes are on the crystal's structure and ground state.", "Nearly all the compounds of Am from which the hull is built are copies of like elements' compounds, so a missing competing phase is likelier than usual.", "A partly filled 5f shell has several states in r²SCAN, and a calculation can end in one that is up to 0.1 eV per atom above the lowest, with another gap and another ranking of the magnetic orders. In our tests against measurement, r²SCAN bound trivalent americium too weakly, by about 0.8 eV for each Am atom, and tetravalent by 0.4. So it can make americium divalent where it really isn't.", "The ground state's moments on americium are the spins alone, without the orbital moments that spin–orbit coupling brings. In trivalent americium, the usual kind, the orbital moment cancels the spin, so americium may really have no moment.", "r²SCAN puts the filled 5f levels of americium too high and the empty ones too low, so the real gap may be much wider than r²SCAN's, as it was by 1.5 to 2 eV in our tests of three dioxides.", "The ground state's two gaps alone don't show whether spin–orbit coupling has inverted the bands.", "r²SCAN can choose the wrong magnetic order, or give one to a crystal that really has none."], "structure": {"cell": {"a": 6.087, "c": 14.668}, "sites": [["Ba", "6c", 0, 0, 0.2513], ["Am", "3a", 0, 0, 0], ["Sb", "3b", 0, 0, 0.5], ["O", "18f", 0.0266, 0.4715, 0.245]], "relaxed_in": "r²SCAN", "starting_structure": "a guess, made by putting other elements into another crystal's structure, with its cell estimated from like compounds, by learned potentials and a fit to DFT's volumes"}, "values": {"band_gap_eV": 2.71, "gap_type": "indirect", "valence_top_at": "zone-boundary point k = (0.5, 0, 0.5)", "conduction_bottom_at": "zone-boundary point k = (0, 0, 1.5)", "least_direct_gap_eV": 2.77, "least_direct_gap_at": "zone-boundary point k = (0, 0, 1.5)", "band_gap_with_spin_orbit_eV": null}, "ground_state": {"method": "r²SCAN", "program": "our DFT code", "energy_above_hull_meV_per_atom": 0, "band_gap_eV": 0.28, "band_gap_with_spin_orbit_eV": 0.15, "magnetic_order": "ferromagnetic"}, "notes_on_the_results": {"notes": ["Both edges belong to the majority spin."]}, "run_times": {"this_property": ["Our DFT code, HSE06 single point with band energies, 2 runs (10 atoms, 50 k-points, bands at 2 k-points, spin-polarised): 47 to 52 s each on 16 vCPUs (AMD EPYC).", "Our DFT code, PBEsol+U single point, 2 runs (10 atoms, 16 k-points, spin-polarised): 6 to 8 s each on 4 vCPUs (Intel Xeon).", "Our DFT code, PBEsol+U search for the lowest filling of the orbitals (10 atoms, 16 k-points, spin-polarised, light settings): 20 s on 4 vCPUs (Intel Xeon).", "Together these used 29 vCPU-minutes."]}}